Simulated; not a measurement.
{"formula": "K3Ta3O6(BO3)2", "space_group": "P-62m", "property": "surface energy and band edges", "of": {"face": "(1 1 -2 0)", "terminations": ["O, with Ta at 0.15 Å beneath it as cut", "O, with Ta2O2 at 0.47 Å beneath it as cut"]}, "method": {"name": "r²SCAN on a slab, with HSE06 for the band edges that are marked so", "program": "dft", "known_error": "We haven't tested such a face's values against measurement."}, "notes": ["The surface stress is rough: in our test on one face of a metal, it went from 0.8 to 1.9 N/m with the mesh and the thickness.", "The cut breaks 25.2 K–O (2.78 to 3.14 Å) and 6.7 Ta–O (2.03 Å) bonds per nm², for the two new faces together.", "The slab's two sides differ, so its energy and stress are their means, and any pair of numbers is in the order of the terminations.", "The slab is bare and stoichiometric. A learned potential (PET-OMat) chose its cut and starting positions, from which r²SCAN relaxed it, with its middle held. A reconstruction may have been missed.", "The values leave out spin–orbit coupling.", "The remaining notes are on the crystal's structure and ground state.", "In a wide-gap oxide of Ti, V, Nb, Ta, Mo or W, the gap in r²SCAN is typically 0 to 15% below the measured edge of absorption, by our tests."], "caution": "Some of these results are doubtful; see the notes after them.", "structure": {"cell": {"a": 8.804, "c": 3.904}, "sites": [["K", "3f", 0.4045, 0, 0], ["Ta", "3g", 0.7537, 0, 0.5], ["B", "2d", "1/3", "2/3", 0.5], ["O", "3f", 0.7367, 0, 0], ["O", "3g", 0.1802, 0, 0.5], ["O", "6k", 0.1879, 0.6846, 0.5]], "relaxed_in": "r²SCAN", "starting_structure": "a measured one from the Crystallography Open Database", "slab": {"atoms": 100, "thickness_A": 22.0, "surface_cell": {"a": 3.9, "b": 15.25, "gamma": 90.0}}}, "values": {"mean_surface_energy_J_per_m2": 1.54, "ionisation_energy_eV": null, "electron_affinity_eV": null, "mean_tensile_surface_stress_averaged_over_directions_N_per_m": 1.1, "outer_atoms_move_out_from_slab_middle_A": [{"O": 0.09}, {"O": 0.03}]}, "ground_state": {"method": "r²SCAN", "program": "dft", "energy_above_hull_meV_per_atom": 0, "magnetic_order": "none"}, "notes_on_the_results": {"notes": ["Once relaxed, the slab seems to have an electric field inside, which tilts its levels from one face to the other. So its levels are unreliable, and aren't given as values.", "Relaxing moves K atoms by up to 2.2 Å, so the values are of a face that has rearranged, and may no longer end as it was cut.", "The slab has no gap, because its faces have states of their own or charge passes between them. Moments or a larger reconstruction could open a gap and lower the energy.", "The surface stress isn't converged with thickness: a thinner slab gives 1.3 N/m."]}, "run_times": {"this_property": ["The learned potential PET-OMat, first guess at the structure, which DFT may not use (20 atoms): 8 s on 4 vCPUs (Intel Xeon).", "The learned potential PET-OMat, screening and relaxations of candidate slabs, 4 runs (at most 128 atoms): from 2.6 min (1 face) to 11 min (9 faces) on 16 vCPUs, summing to 28 min.", "r²SCAN single point, 16 runs: from 16 s (20 atoms, 833 k-points) to 5.0 min (100 atoms, 42 k-points, cell with vacuum) on 16 vCPUs, summing to 27 min.", "r²SCAN single point, 2 runs: 16 s (20 atoms, 72 k-points) and 31 s (40 atoms, 8 k-points, cell with vacuum) on 4 vCPUs (Intel Xeon).", "r²SCAN single point, 3 runs (20 atoms): from 8 s to 60 s (both of those: 63 k-points) on 4 vCPUs, summing to 88 s.", "r²SCAN relaxation in a fixed cell, 5 runs (cell with vacuum): from 29 s (40 atoms, 10 k-points, 8 steps) to 2.8 min (100 atoms, 30 k-points, 9 steps) on 16 vCPUs (AMD EPYC), summing to 5.5 min.", "r²SCAN single point with band energies (60 atoms, 18 k-points, bands at 26 k-points, cell with vacuum): 60 s on 16 vCPUs (Intel Xeon).", "r²SCAN single point with band energies, 2 runs (20 atoms, bands at 1 k-point): 13 s (45 k-points) and 16 s (54 k-points) on 4 vCPUs (Intel Xeon).", "HSE06 single point with band energies (20 atoms, 45 k-points, bands at 1 k-point): 24 s on 16 vCPUs (AMD EPYC).", "HSE06 single point, 2 runs (cell with vacuum): 80 s (40 atoms, 8 k-points) and 4.5 min (60 atoms, 12 k-points) on 16 vCPUs (AMD EPYC).", "Together these used 18 vCPU-hours.", "These runs were for 5 cuts of its faces together."]}}